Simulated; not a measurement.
{"formula": "BaSb2O6", "space_group": "P-31m", "property": "band gap's change with temperature", "method": {"name": "the non-adiabatic theory of Allen, Heine and Cardona, with r²SCAN's electrons and harmonic phonons from displaced atoms in a supercell, and a learned potential's thermal expansion", "program": "VASP 6.6.1, with our DFT code for the Born charges, the electronic permittivity and the expansion's effect on the gap; UPET 0.3.1 for the learned potentials; phonopy 4.13.0 to test the phonons; and our own scripts for the force constants, the longest polar waves, Fröhlich's estimate and the expansion", "known_error": "In our tests on tetrahedral group IV, III–V and II–VI semiconductors, 12 slopes near 300 K were typically 12% off measurement, mostly too gentle, and 15 zero-point shifts 40% off (most against the values in Miglio et al., arXiv:2011.12765), mostly too large in size, but other crystals may err far more: in LiH the method missed nearly all of the gap's measured fall from 0 to 300 K."}, "notes": ["Each shift, and each change of the cell, is from the static crystal, whose atoms are at rest. A band edge's shift is positive upward in energy. The edges' wave vectors are the ground state's, and a real or warm crystal may order its valleys otherwise. Excitons, spin–orbit coupling and the phonons' anharmonicity are left out.", "The thermal expansion is by the quasi-harmonic approximation to first order, in the learned potential PET-OMAD, on a structure that the potential relaxed and DFT didn't. Its strains are put on the cell that is given, and DFT gives their effect on the gap.", "Such potentials' expansions are typically 10 to 20% off measurement, and sometimes far more, and they often err on which axis expands more.", "The phonons were calculated in one supercell, of 54 atoms and with one wave vector for its electrons, and interpolated to a mesh of 14×14×14, with a correction for longer polar waves.", "A broadening of the levels by 20 meV leaves the polar phonons' part of the slope unsure by about 20%, and usually too steep.", "With Sb, spin–orbit coupling can change an edge and its shift.", "Fröhlich's binding, αħω, is what the field of the polar phonons alone would give a carrier at its band edge, and is only for comparison. Its mass is the square of the mean of √m over directions and over the edge's bands, a polar phonon's energy from the edge.", "A band edge's k is in the reciprocal vectors of the cell that is given.", "The gap at 300 K is the ground state's gap without spin–orbit coupling plus the shift, so it has that gap's error.", "The remaining notes are on the crystal's structure and ground state.", "The gap in r²SCAN is typically 20 to 30% too narrow, by our tests."], "caution": "Some of these results are doubtful; see the notes after them.", "values": {"slope_at_300_K_meV_per_K": -1.15, "zero_point_shift_meV": -564, "shift_at_300_K_meV": -770, "change_from_0_to_300_K_meV": -206, "band_gap_at_300_K_in_r²SCAN_eV": 3.02, "by_vibrations_at_a_fixed_lattice": {"slope_at_300_K_meV_per_K": -1.03, "zero_point_shift_meV": -515, "shift_at_300_K_meV": -702}, "by_thermal_expansion": {"slope_at_300_K_meV_per_K": -0.12, "zero_point_shift_meV": -49, "shift_at_300_K_meV": -68}, "valence_edge_at_a_fixed_lattice": {"at": "a point near k = (0.31, −0.15, 0.17)", "slope_at_300_K_meV_per_K": 0.62, "zero_point_shift_meV": 328, "shift_at_300_K_meV": 444}, "conduction_edge_at_a_fixed_lattice": {"at": "Γ", "slope_at_300_K_meV_per_K": -0.4, "zero_point_shift_meV": -187, "shift_at_300_K_meV": -257}, "frohlich_coupling": {"hole": 6.5, "electron": 2.4}, "frohlich_binding_meV": {"hole": 317, "electron": 115}, "frohlich_mass_m_e": {"hole": 3.3, "electron": 0.44}, "mean_electronic_permittivity": 3.2, "mean_static_permittivity": 9.1, "mean_polar_phonon_meV": 49, "mean_phonon_meV": 46, "rms_displacement_along_one_axis_pm": {"O": {"0 K": 5.7, "300 K": 9.5}, "Sb": {"0 K": 3.1, "300 K": 7.2}, "Ba": {"0 K": 3.9, "300 K": 9.5}}, "volume_change_in_a_learned_potential_percent": {"0 K": 0.59, "300 K": 0.81}, "axes_change_at_300_K_in_a_learned_potential_percent": {"a": 0.33, "c": 0.16}}, "structure": {"cell": {"a": 5.323, "c": 5.808}, "sites": [["Ba", "1a", 0, 0, 0], ["Sb", "2d", "1/3", "2/3", 0.5], ["O", "6k", 0.3851, 0, 0.6928]], "relaxed_in": "r²SCAN", "starting_structure": "a measured one from the Crystallography Open Database"}, "ground_state": {"method": "r²SCAN", "program": "our DFT code", "energy_above_hull_meV_per_atom": 0, "band_gap_eV": 3.79, "band_gap_with_spin_orbit_eV": 3.79, "magnetic_order": "none"}, "notes_on_the_results": {"notes": ["A second learned potential, PET-MAD, gives its own expansion, likewise of a structure that it relaxed, which moves the gap by −46 meV at 0 K and −59 meV at 300 K, with a slope of −0.094 meV/K.", "Halving that mesh moves the shifts at 0 and 300 K by 29 and 16 meV, and the slope by 0.07 meV/K.", "Another valley lies close to the valence edge, and may shift differently.", "A hole couples so strongly that it may well trap itself, which this theory leaves out.", "In VASP's runs for the vibrations, the gap between the wave vectors of the ground state's edges is 3.73 eV before any shift.", "The remaining notes are on the crystal's structure and ground state.", "Learned potentials relaxed some other structures of this formula and put them higher, and DFT didn't calculate them, so one may still be lower."]}, "run_times": {"this_property": ["Our DFT code, r²SCAN single point, 8 runs (9 atoms): from 7 s (81 k-points) to 14 s (7×7×7 k-mesh) on 4 vCPUs (Intel Xeon), summing to 98 s.", "Our DFT code, r²SCAN DFPT permittivity and Born charges with their ground state (9 atoms, 81 k-points, further k-points of its own for the field's response): 17 s on 4 vCPUs (AMD EPYC).", "The learned potential PET-OMAD, relaxation, and quasi-harmonic phonons in supercells (9-atom unit cell): 2.6 min on 4 vCPUs (AMD EPYC).", "Our DFT code, r²SCAN single point with band energies, 9 runs (9 atoms, 81 k-points): from 6 s (bands at 1 k-point) to 13 s (bands at 40 k-points) on 4 vCPUs (Intel Xeon), summing to 93 s.", "The learned potential PET-MAD, relaxation, and quasi-harmonic phonons in supercells (9-atom unit cell): 3.1 min on 4 vCPUs (AMD EPYC)."]}}